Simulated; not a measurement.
{"formula": "Ga2Te2IBr", "space_group": "Cm", "property": "Bader charges", "method": {"name": "r²SCAN+rVV10, with Bader's analysis of the density", "program": "our DFT code", "known_error": "In our tests on over 100 crystals, our DFT code's and VASP's mean charges of an element differed by 0.01 e in the median, and by about 0.3 e at most, in perchlorates, where our DFT code's match a calculation with all the electrons."}, "notes": ["Sites are numbered by element in the order of the structure's list, and are given only where an element's atoms differ by 0.05 e or more.", "A Bader charge is not an oxidation state: in a salt it's usually smaller, and in an alloy it also counts how the atoms share the space.", "Our own script averages the atoms' charges, and gives any maximum of the density on a bond between two like atoms of a non-metal or metalloid to those atoms.", "The values leave out spin–orbit coupling.", "The remaining notes are on the crystal's structure and ground state.", "The gap in r²SCAN+rVV10 is typically 20 to 30% too narrow, by our tests.", "With spin–orbit coupling a gap in r²SCAN+rVV10 is usually too narrow, so it needn't be nearer the real one than the gap without."], "caution": "The crystal's structure or ground state is in some doubt; see the notes after the results.", "structure": {"cell": {"a": 15.564, "b": 4.091, "c": 6.696, "beta": 95.21}, "sites": [["Ga", "2a", 0, 0, 0], ["Ga", "2a", 0.3353, 0, 0.0834], ["Te", "2a", 0.499, 0, 0.2522], ["Te", "2a", 0.8365, 0, 0.8306], ["I", "2a", 0.2252, 0, 0.3345], ["Br", "2a", 0.1019, 0, 0.7696]], "relaxed_in": "r²SCAN+rVV10", "starting_structure": "a calculated one from the Open Quantum Materials Database"}, "values": {"mean_charges_e": {"Ga": 0.86, "Te": -0.4, "I": -0.39, "Br": -0.52}, "charges_of_unlike_sites_e": {"Ga1": 0.91, "Ga2": 0.8}, "mean_basin_volumes_Å3": {"Ga": 16.5, "Te": 44.0, "I": 47.9, "Br": 41.4}}, "ground_state": {"method": "r²SCAN+rVV10", "program": "our DFT code", "energy_above_hull_meV_per_atom": 46, "magnetic_order": "none"}, "notes_on_the_results": {"notes": ["The remaining notes are on the crystal's structure and ground state.", "The crystal's relaxation moved far from the starting structure."]}, "run_times": {"this_property": ["Our DFT code, r²SCAN+rVV10 single point with Bader charges (6 atoms, 200 k-points): 52 s on 4 vCPUs (Intel Xeon)."]}}